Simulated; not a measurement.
{"formula": "V2W3Mo2", "space_group": "C2/m", "property": "optical response and colour of a metal", "method": {"name": "r²SCAN", "program": "dft", "known_error": "In our tests on 21 metals, its reflectance near 633 nm missed the measured one by 4 percentage points in the median, but by 19 to 28 in copper, TiN and AuAl₂, and in an earlier test by 38 in VN."}, "notes": ["The spectrum is that of independent particles, without local fields or spin–orbit coupling. The free electrons' damping isn't calculated, but taken as 0.1 eV. The transitions between bands are smeared by 0.1 eV, and their lifetimes, which would smooth peaks and dips, are left out.", "A reflectance is a flat surface's at normal incidence, and the colour is that of its mirror reflection in daylight. They and ε are means over polarisations. The film is free-standing and has that mean ε, and the sunlight is AM1.5G. The sphere is far smaller than the wavelength, and a value for a range is a mean over photon energy.", "The lowest plasmon is taken as the first energy at which ε₁ rises through zero with an ε₂ under 2, or under 5 if that zero is sharp. The strongest peak of energy loss can lie far higher. Over 8 eV ε₁ often grazes zero, so the plasmon can be many eV wide, and another zero could have counted. Its energy hasn't been tested against measurement."], "structure": {"cell": {"a": 9.876, "b": 3.114, "c": 6.916, "beta": 97.73}, "sites": [["V", "4i", 0.1424, 0, 0.4307], ["W", "2a", 0, 0, 0], ["W", "4i", 0.2845, 0, 0.8512], ["Mo", "4i", 0.4289, 0, 0.2908]], "relaxed_in": "r²SCAN", "starting_structure": "a calculated one from the Alexandria database"}, "values": {"unscreened_plasma_energy_of_free_electrons_eV": 6.5, "least_unscreened_plasma_energy_over_polarisations_eV": 6.22, "polarisation_of_plasmon_and_onset": "none, as they are those of the mean ε", "lowest_plasmon_eV": 10.88, "interband_onset_eV": null, "reflectance_percent": {"450 nm": 57, "550 nm": 56, "633 nm": 58, "650 nm": 59}, "permittivity_at_633_nm": {"ε1": -0.49, "ε2": 26}, "interband_ε2": {"0.5 eV": 50, "0.75 eV": 41, "1 eV": 39, "1.25 eV": 36, "1.5 eV": 31, "2 eV": 25, "3 eV": 22, "5 eV": 20}, "plasmonic_quality_−ε1/ε2_at_633_nm": 0.02, "colour_CIELAB": {"L*": 80, "a*": 2, "b*": 0, "C*": 2}, "sunlight_absorbed_by_an_opaque_piece_percent": 36, "daylight_through_a_10_nm_film_percent": 17, "width_of_hyperbolic_range_eV": 0.0, "absorption_of_a_small_sphere_in_water_um2_per_um3": {"400 to 700 nm": 10, "700 to 1350 nm": 4.0}, "mean_interband_ε2_from_800_to_2500_nm": 39}, "ground_state": {"method": "r²SCAN", "program": "dft", "energy_above_hull_meV_per_atom": 17, "magnetic_order": "none"}, "notes_on_the_results": {"notes": ["The free electrons' plasma energy is 6.50 eV (6.7 along b, 6.6 at 20° from c and 6.2 at 28° from a). The mean ε₁ first rises through zero at 2.00 eV, but with an ε₂ of 26 that is too damped to count as a plasmon. The lowest zero that is sharp, or has little loss, is the plasmon at 10.88 eV.", "Up to 8 eV, the mean ε₂ of the transitions between bands has a local peak of 24 at 4.5 eV. It is already over 1 at 0.3 eV, the lowest energy that is looked at, so no onset is given. A clear window, in which it stays under 1 just above the plasmon, is looked for only where the plasmon lies under 5 eV.", "The absorption of a small sphere of it in water has no strong, clear peak between 0.5 and 5 eV, but rises to 25 μm² per μm³ by 5 eV. The sphere's plasmon needs ε₁ near −3.5 and a small ε₂.", "From 2.76 eV to 3.15 eV, ε₁ is negative for one polarisation and positive for another, and that is the widest of several such stretches. But to count as hyperbolic it has to be larger in size than ε₂ in both, and no such range is 0.05 eV wide. Within that stretch it comes nearest at 3.05 eV, where ε is −0.70 + 21i along b and 0.74 + 21i at 21° from c."]}, "run_times": {"this_property": ["r²SCAN single point with independent-particle optics (7 atoms, 588 k-points, 118 bands, k·p interpolation between the k-points): 4.3 min on 4 vCPUs (Intel Xeon)."]}}